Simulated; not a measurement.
{"formula": "ZrSi2", "space_group": "Cmcm", "property": "the elastic constants, and the bulk, shear and Young's moduli", "method": {"name": "small strains, starting from the crystal as relaxed in BEEF-vdW", "program": "VASP 6.6.1", "run_in": "BEEF-vdW", "as_run": ["VASP strained the relaxed crystal, in BEEF-vdW."], "in_general": "The cell is strained slightly along each independent direction, its atoms are relaxed, and the elastic constants are read from the stresses, in the ground state's own method and magnetic order. The moduli are Hill's means for a dense polycrystal at 0 K. They say how a perfect crystal gives at first, and nothing of when it yields or breaks. Our DFT code, VASP or ABINIT gives the forces and stresses, and our own scripts fit the constants to them. Outside our DFT code they also relax the atoms, and they correct VASP's stress for its cutoff."}, "notes": ["VASP strained the relaxed crystal, in BEEF-vdW."], "structure": {"cell": {"a": 3.699, "b": 14.791, "c": 3.673}, "sites": [["Zr", "4c", 0, 0.1054, 0.25], ["Si", "4c", 0, 0.4472, 0.25], ["Si", "4c", 0, 0.7497, 0.25]], "relaxed_in": "BEEF-vdW", "starting_structure": "a measured one from the Crystallography Open Database"}, "values": {"bulk_modulus_in_GPa": 127, "shear_modulus_in_GPa": 98, "Young's_modulus_in_GPa": 234}, "notes_on_the_results": {"notes": ["Elastic constants in GPa (atoms relaxed under strains of about 2%, x along a and y in the plane of a and b): C₁₁ = 238, C₁₂ = 78.1, C₁₃ = 88.3, C₂₂ = 185, C₂₃ = 65.3, C₃₃ = 281, C₄₄ = 108, C₅₅ = 128, C₆₆ = 111.", "A polycrystal, by Hill's mean: bulk modulus 127 GPa, shear modulus 97.9 GPa, Young's modulus 234 GPa, Poisson's ratio 0.19."]}, "run_times": {"this_calculation": ["The learned potential PET-OMat, finite-difference Hessian to precondition DFT's relaxation, 6 runs (6 atoms): 9 to 10 s each on 4 vCPUs (Intel Xeon), summing to 55 s.", "VASP, BEEF-vdW relaxation in a fixed cell for the elastic constants, 6 runs (6 atoms, 18×18×18 k-mesh, 3 steps): 19 to 42 min each on 16 vCPUs, summing to 3.0 h.", "Together these used 47 vCPU-hours."]}}